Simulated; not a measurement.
{"material": "amorphous Hf₄₄Zr₃₂Al₁₆Ta₈ oxide", "nominal_atomic_percent": {"Al": 5.41, "Hf": 14.86, "O": 66.22, "Ta": 2.7, "Zr": 10.81}, "how_its_cells_were_made": "The learned potential PET-MAD-S 1.6 cooled 6 melts of about 100 atoms (starting temperature 4100 to 4400 K) at 90 to 280 K/ps, with its pressure corrected to DFT's, to 45% of their starting temperature, and then to 300 K in a few ps. VASP, in r²SCAN+rVV10 without spin, then relaxed each glass's atoms and volume at 0 K. Springs kept the hot anions from pairing. So fast a quench leaves more disorder than a real glass has, and the composition may really crystallise or unmix.", "cell": "Number 4 of 6. One cell's values scatter about the glass's.", "atoms_in_the_cell": {"Al": 5, "Hf": 15, "O": 67, "Ta": 3, "Zr": 11}, "structure": {"method": "A learned potential's quench, last relaxed in r²SCAN+rVV10 by our DFT code.", "cubic_cell_side_angstrom": 10.673, "positions_angstrom": {"Al": [[0.65, 3.51, 8.92], [10.14, 5.83, 9.28], [6.82, 3.85, 4.58], [6.54, 8.86, 6.33], [7.01, 5.64, 9.87]], "Hf": [[3.08, 5.42, 9.23], [8.82, 5.73, 5.83], [5.22, 2.92, 9.78], [9.3, 8.42, 7.64], [7.57, 0.14, 9.2], [3.44, 7.45, 5.95], [7.76, 10.58, 3.58], [10.49, 0.06, 10.48], [9.6, 3.2, 3.71], [3.72, 3.36, 6.45], [6.3, 1.37, 6.1], [4.92, 10.32, 0.39], [5.31, 8.59, 3.09], [8.36, 8.36, 0.54], [1.21, 5.36, 6.34]], "O": [[5.71, 6.36, 8.95], [9.69, 4.03, 9.6], [0.85, 0.85, 1.41], [3.23, 1.12, 2.6], [9.46, 9.84, 1.34], [7.29, 1.69, 7.83], [7.89, 7.44, 6.6], [6.57, 1.9, 4.01], [5.7, 0.09, 2.41], [2.78, 9.14, 6.99], [10.07, 10.07, 6.82], [10.48, 7.26, 6.11], [8.48, 3.5, 5.49], [2.06, 4.0, 7.76], [1.37, 10.46, 4.99], [8.51, 6.64, 9.59], [7.91, 0.44, 5.43], [3.62, 9.81, 9.55], [9.13, 1.34, 2.94], [4.36, 1.91, 8.07], [0.76, 6.66, 2.41], [3.83, 4.25, 0.02], [1.43, 2.24, 9.9], [5.46, 6.64, 3.06], [7.99, 4.23, 3.08], [5.44, 2.83, 1.35], [10.66, 1.77, 4.84], [3.87, 8.82, 1.57], [1.13, 5.13, 9.75], [10.47, 2.35, 7.63], [5.27, 10.36, 6.39], [2.18, 3.95, 5.14], [6.61, 9.08, 4.56], [1.15, 8.87, 0.2], [7.72, 4.99, 7.52], [1.91, 6.66, 4.78], [8.96, 6.73, 1.43], [10.21, 5.09, 7.45], [3.67, 1.43, 0.04], [2.24, 1.29, 6.86], [6.04, 1.08, 10.12], [6.97, 3.83, 9.62], [5.82, 3.44, 6.14], [3.08, 6.15, 2.1], [7.46, 9.57, 7.66], [6.92, 5.59, 5.05], [3.99, 5.45, 6.03], [6.46, 5.66, 0.9], [0.6, 3.48, 2.44], [9.1, 1.29, 9.8], [10.58, 4.92, 4.68], [5.28, 3.98, 3.61], [9.16, 9.38, 9.53], [4.21, 1.74, 5.07], [5.3, 7.62, 6.55], [8.95, 6.87, 4.07], [7.18, 8.46, 2.21], [1.07, 10.42, 8.81], [6.61, 9.36, 10.48], [0.12, 7.48, 8.76], [3.19, 3.61, 2.53], [9.57, 9.5, 3.94], [3.8, 8.87, 4.48], [4.55, 4.31, 8.2], [2.4, 6.7, 7.64], [1.34, 9.03, 2.84], [2.85, 7.16, 10.27]], "Ta": [[2.11, 7.85, 1.49], [4.87, 2.1, 2.98], [0.37, 0.92, 6.46]], "Zr": [[0.23, 0.15, 3.25], [2.8, 0.9, 8.92], [5.85, 5.67, 7.05], [7.58, 6.27, 2.73], [4.77, 5.0, 1.88], [1.96, 8.45, 8.9], [8.52, 3.29, 8.15], [2.17, 2.35, 1.26], [1.76, 4.94, 3.31], [3.34, 10.56, 5.54], [0.05, 7.74, 4.08]]}}, "density": {"method": "The volume that VASP's r²SCAN+rVV10 gave after the learned potential's quench.", "known_error": "It was 4% from the measured density (root mean square) in 45 oxide glasses and dense films.", "g_per_cm3": 7.42}, "thermal_conductivity": {"method": "Calculated by the harmonic theory of Allen and Feldman, in r²SCAN+rVV10 without spin, by our plane-wave PAW DFT code. That relaxed the cell's atoms again at its volume, to 0.003 eV/Å, and found its force constants by perturbation theory, at 500 eV and Γ. They were interpolated to 4×4×4 wavevectors, with the long-ranged forces of the Born charges. A mode's diffusivity sums its couplings to the others by the heat flux, and we gave that sum's delta function a Gaussian's standard deviation of 1.2 meV, which is four spacings of the lower half of the modes. The modes have Bose–Einstein statistics, and the structure is frozen at every temperature. Anharmonicity, the long free paths of sound waves, any electrons' heat and a film's interfaces are left out.", "known_error": "It usually reads low, and it failed its check on films. For about 55 bulk oxide glasses at room temperature, it gave a median 0.8 of the measured value, and 0.65 to 1.1 for eight in ten. About a quarter of those were measured as diffusivities, which we multiplied by our own heat capacities. For 19 oxide and nitride films the median was 0.8 too, but that range was 0.5 to 1.6, and it predicted the changes between one laboratory's films no better than assuming none. In–Zn and In–Ga–Zn oxides read 0.45 to 0.75, and no oxide of Hf or Zr could be checked. Other temperatures are nearly unchecked, and the cold values can be much lower still, as Si₃N₄'s was at 100 K.", "at_300_k_w_per_m_k": 0.846, "along_x_y_and_z_at_300_k_w_per_m_k": [0.861, 0.856, 0.821], "by_temperature_w_per_m_k": {"100 K": 0.387, "150 K": 0.555, "200 K": 0.684, "250 K": 0.778, "300 K": 0.846, "400 K": 0.931, "500 K": 0.978, "600 K": 1.01}}, "dielectric_response": {"method": "Perturbation theory in r²SCAN+rVV10 by our DFT code, on a shifted 2×2×2 mesh, with the ions' part from the harmonic modes at Γ. One soft mode can dominate that part in a cell.", "known_error": "These weren't themselves checked against measurements. In 356 oxide cells both constants were a median 2% above those of a method in VASP, whose static constant erred by about 25% against measured oxides. That one was 1.6 to 1.8 times too high for five of nine films with much La or Zr, and only 0.4 to 0.6 of the four highest measured constants, those of Nb₂O₅, SrTa₂O₆, LaLuO₃ and a bismuth borate.", "electronic_dielectric_constant": 4.35, "static_dielectric_constant": 18.6, "mean_born_charges_e": {"Al": 3.15, "Hf": 4.91, "O": -2.43, "Ta": 5.84, "Zr": 5.06}}, "notes_on_the_results": {"remarks": ["1 of the 6 melts showed Bragg peaks at first, and ended amorphous only when cooled again, faster."]}, "run_times": ["r²SCAN+rVV10 relaxation, perturbation theory with a field and Allen–Feldman sums in our DFT code (101 atoms): 720 s on 16 vCPUs (AMD EPYC)."]}